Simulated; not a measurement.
{"material": "amorphous Sn₄₄In₃₉Ga₁₇ oxide", "family": "amorphous oxide semiconductors", "design": {"base": "Sn", "second": "Ga", "second_percent": 17, "third": "In", "third_percent": 39, "fourth": null, "fourth_percent": 0}, "nominal_atomic_percent": {"Ga": 6.25, "In": 14.34, "O": 63.24, "Sn": 16.18}, "method": "One cell of this glass, which learned potentials quenched from the melt and DFT then relaxed. One cell's values scatter about the glass's. Springs kept the hot anions from pairing. So fast a quench leaves more disorder than a real glass has, and the composition may really crystallise or unmix. VASP then calculated the cells in r²SCAN+rVV10 at one k-point, without spin. A cell counts as relaxed if no force is over 0.15 eV/Å. A learned potential proposes how the ions follow a strain or a field, and directions in which it slides are pinned. That can leave one cell's modulus a fifth too high. The moduli are Voigt's averages, an upper bound. Neighbours are counted within 1.32 times the cation's usual distance to its three nearest anions, and their means are over the cations. The mean bond length averages each kind of bond's median. The formation energy is from the elements' crystals and molecules, whose runs had their own cutoff and k-meshes, with no correction. The electrons' responses are plain r²SCAN's. ε∞ is from our DFT code, by perturbation theory on a 3×3×3 mesh, with the cells as VASP had relaxed them. The ions' part of κ is VASP's, with Born charges from a finite field at one k-point. The spectrum is VASP's, of independent electrons on a 3×3×3 mesh, with the empty bands raised by HSE06's shift. Tauc's line is fitted where α is 30,000 to 200,000 per cm, and no gap is given where it ends well below the cells' lowest transitions. The index is at 633 nm, from our DFT code's ε∞, with that spectrum's dispersion.", "check_against_measurements": {"summary": "Against measurements on dense films and bulk glasses of oxides and oxynitrides, this method's mean error, and its root-mean-square error in a change, were: density 1% low and 5% (45 cases); Young's modulus 18% low and 21% (29 cases); index 1% high and 3% (34 cases); dielectric constant κ 3% low and 37% (76 cases); Tauc gap 13% low and 23% (31 cases, and 1 with no value). Over amorphous materials of all sorts, they were 1% high and 2% for 50 bond lengths, and 1% high and 13% for 53 coordination numbers. No formation energy or thermal conductivity was compared. Those cases had ε∞ from VASP's finite field at one k-point, so the index and κ with our DFT code's ε∞ haven't been compared with measurements.", "properties": {"density": {"bar": "met", "least_change_taken_as_resolved": "12%"}, "Young's modulus": {"bar": "missed, with an error in a change of 21% (23% among films), against a bar of 11% and 64% for predicting no change", "least_change_taken_as_resolved": "26%"}, "refractive index": {"bar": "missed, with an error in a change of 4.1% among films, against a bar of 3.5% and 19% for predicting no change", "least_change_taken_as_resolved": "7%"}, "dielectric constant κ": {"bar": "missed, with an error in a change of 37% (45% among films), against a bar of 15% and 90% for predicting no change", "least_change_taken_as_resolved": "57%"}, "mean bond length": {"bar": "missed, with an error in a change of 2.7% among films, against a bar of 2% and 22% for predicting no change", "least_change_taken_as_resolved": "4%"}, "mean coordination number": {"bar": "missed, with an error in a change of 13% (15% among films), against a bar of 10% and 69% for predicting no change", "least_change_taken_as_resolved": "17%"}}}, "atoms_in_the_cell": {"Ga": 7, "In": 15, "O": 65, "Sn": 16}, "density_g_per_cm3": 6.575, "youngs_modulus_gpa": 123.164, "mean_coordination": 5.632, "mean_bond_length_angstrom": 2.082, "formation_energy_ev_per_atom": -1.817, "static_dielectric_constant": 16.094, "refractive_index": 2.143, "bulk_modulus_gpa": 121.587, "shear_modulus_gpa": 46.262, "electronic_dielectric_constant": 4.335, "hse06_gap_between_levels_at_gamma_ev": 2.231, "failures": [], "structure_from_the_learned_potential": {"cubic_cell_side_angstrom": 10.931, "positions_angstrom": {"Ga": [[2.754, 5.829, 8.481], [6.142, 3.216, 4.068], [6.092, 9.014, 7.664], [4.822, 6.939, 10.697], [7.039, 6.172, 5.675], [7.131, 4.512, 1.407], [1.269, 3.332, 4.663]], "In": [[1.94, 4.265, 0.231], [0.576, 2.078, 7.767], [6.337, 5.257, 8.776], [9.841, 2.3, 1.006], [6.194, 7.701, 2.636], [9.941, 5.355, 2.131], [3.091, 0.668, 5.791], [8.239, 7.553, 0.158], [8.833, 10.427, 9.048], [10.133, 0.882, 4.207], [5.13, 10.154, 10.803], [0.808, 6.39, 4.892], [3.741, 4.779, 2.878], [4.753, 2.375, 0.806], [7.983, 9.086, 5.241]], "O": [[4.437, 10.027, 5.197], [7.357, 7.727, 7.02], [2.106, 9.75, 6.278], [7.684, 6.242, 1.769], [2.257, 4.886, 4.575], [10.887, 0.677, 6.135], [10.758, 0.494, 8.979], [9.447, 8.415, 9.595], [7.935, 1.193, 8.114], [0.692, 2.17, 3.4], [6.785, 10.269, 6.401], [8.416, 5.652, 8.777], [1.983, 6.192, 10.11], [4.467, 8.355, 7.385], [7.014, 9.92, 3.467], [7.33, 4.412, 4.755], [8.21, 0.66, 10.849], [9.29, 9.077, 1.543], [6.184, 3.191, 8.218], [9.038, 3.131, 10.146], [4.447, 8.976, 2.699], [8.842, 5.873, 6.159], [7.223, 7.391, 4.353], [3.107, 0.262, 0.512], [10.847, 7.666, 6.228], [5.358, 1.288, 9.943], [6.733, 9.0, 0.94], [2.272, 5.837, 1.875], [10.648, 4.409, 4.639], [2.56, 6.55, 6.717], [8.612, 3.724, 2.118], [0.862, 10.559, 3.081], [6.549, 6.839, 10.163], [10.07, 6.252, 0.146], [0.655, 1.129, 0.63], [1.93, 2.386, 6.074], [3.286, 4.171, 7.602], [5.682, 3.725, 2.337], [2.967, 2.971, 1.835], [4.397, 5.891, 9.288], [6.094, 1.447, 4.508], [0.205, 3.924, 1.251], [5.741, 5.518, 6.763], [6.597, 9.734, 9.25], [2.022, 7.988, 3.933], [10.042, 3.574, 7.43], [3.856, 8.449, 0.095], [3.641, 3.386, 10.264], [3.406, 0.921, 3.603], [4.767, 6.446, 1.654], [10.442, 6.953, 3.312], [1.161, 8.353, 1.167], [6.444, 3.728, 10.814], [9.027, 0.994, 2.484], [10.922, 6.394, 8.518], [9.303, 9.393, 7.212], [5.772, 0.579, 1.639], [8.495, 2.012, 5.452], [1.357, 9.15, 9.37], [9.878, 9.621, 4.501], [4.372, 6.707, 4.636], [4.486, 3.781, 4.626], [0.871, 3.638, 9.368], [4.743, 1.418, 6.946], [2.472, 1.2, 8.569]], "Sn": [[0.143, 9.647, 6.316], [4.123, 2.497, 8.55], [6.763, 1.303, 6.473], [5.126, 10.772, 3.48], [2.972, 7.764, 1.97], [9.056, 3.926, 5.741], [1.54, 0.084, 10.034], [9.275, 7.255, 7.666], [10.079, 4.63, 9.255], [3.933, 5.162, 5.94], [1.979, 1.1, 2.182], [10.883, 8.836, 2.757], [0.497, 7.578, 10.219], [7.846, 10.549, 1.683], [3.479, 8.291, 5.649], [7.268, 2.202, 9.707]]}}, "structure_relaxed_by_dft": {"cubic_cell_side_angstrom": 10.916, "positions_angstrom": {"Ga": [[2.738, 5.808, 8.47], [6.148, 3.202, 4.039], [6.078, 9.007, 7.662], [4.811, 6.917, 10.681], [7.016, 6.176, 5.665], [7.111, 4.52, 1.376], [1.268, 3.326, 4.645]], "In": [[1.934, 4.263, 0.236], [0.578, 2.081, 7.753], [6.335, 5.232, 8.773], [9.824, 2.284, 1.005], [6.178, 7.681, 2.643], [9.919, 5.342, 2.14], [3.078, 0.661, 5.78], [8.227, 7.55, 0.16], [8.825, 10.413, 9.044], [10.1, 0.896, 4.227], [5.123, 10.133, 10.795], [0.804, 6.387, 4.881], [3.738, 4.772, 2.869], [4.733, 2.356, 0.806], [7.972, 9.101, 5.24]], "O": [[4.441, 9.997, 5.197], [7.337, 7.712, 7.02], [2.103, 9.731, 6.264], [7.671, 6.241, 1.777], [2.258, 4.884, 4.57], [10.883, 0.679, 6.14], [10.735, 0.509, 8.982], [9.437, 8.402, 9.577], [7.949, 1.187, 8.106], [0.675, 2.165, 3.382], [6.777, 10.278, 6.411], [8.408, 5.638, 8.76], [1.986, 6.191, 10.11], [4.448, 8.335, 7.392], [7.011, 9.922, 3.475], [7.321, 4.421, 4.729], [8.189, 0.67, 10.849], [9.282, 9.088, 1.525], [6.201, 3.153, 8.15], [9.031, 3.126, 10.128], [4.439, 8.974, 2.683], [8.836, 5.878, 6.145], [7.228, 7.401, 4.347], [3.113, 0.261, 0.506], [10.846, 7.651, 6.238], [5.362, 1.289, 9.926], [6.717, 8.983, 0.951], [2.254, 5.832, 1.882], [10.621, 4.407, 4.599], [2.557, 6.535, 6.707], [8.581, 3.707, 2.096], [0.886, 10.537, 3.088], [6.545, 6.836, 10.143], [10.054, 6.257, 0.161], [0.649, 1.103, 0.634], [1.932, 2.39, 6.064], [3.279, 4.149, 7.587], [5.67, 3.703, 2.302], [2.95, 2.966, 1.843], [4.391, 5.853, 9.277], [6.087, 1.44, 4.512], [0.19, 3.921, 1.231], [5.737, 5.478, 6.759], [6.594, 9.723, 9.254], [2.043, 7.968, 3.938], [10.034, 3.581, 7.406], [3.839, 8.433, 0.089], [3.627, 3.362, 10.253], [3.401, 0.92, 3.603], [4.757, 6.422, 1.655], [10.431, 6.954, 3.302], [1.157, 8.361, 1.16], [6.438, 3.771, 10.736], [9.017, 0.989, 2.496], [0.001, 6.379, 8.509], [9.282, 9.379, 7.205], [5.767, 0.585, 1.644], [8.478, 2.019, 5.455], [1.336, 9.138, 9.329], [9.877, 9.609, 4.501], [4.41, 6.696, 4.639], [4.491, 3.771, 4.61], [0.889, 3.637, 9.344], [4.719, 1.398, 6.936], [2.468, 1.182, 8.558]], "Sn": [[0.143, 9.633, 6.329], [4.111, 2.483, 8.533], [6.741, 1.332, 6.49], [5.122, 10.759, 3.486], [2.962, 7.756, 1.967], [9.041, 3.937, 5.721], [1.536, 0.077, 10.018], [9.264, 7.242, 7.656], [10.073, 4.618, 9.241], [3.931, 5.142, 5.931], [1.974, 1.094, 2.181], [10.86, 8.837, 2.751], [0.494, 7.57, 10.206], [7.825, 10.543, 1.689], [3.476, 8.272, 5.646], [7.266, 2.2, 9.686]]}}, "run_times": ["melt and quench on the learned potential PET-MAD-S 1.6, 6 runs (98 to 103 atoms): 2,195 to 6,760 s each on 16 vCPUs (AMD EPYC, Intel Xeon).", "r²SCAN response to a field in our DFT code, 4 runs (98 to 103 atoms): 27 to 32 s each on one H100."]}